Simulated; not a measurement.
{"material": "amorphous SiO₂/largely crystalline HfO₂ with an oxide layer of 50% Al and 50% Ca, at 3.6×10¹⁴ cations/cm²", "family": "thinner and thicker dipole layers between amorphous silica and largely crystalline hafnia", "design": {"dopant": "Al", "codopant": "Ca", "share": 50, "cations": 4}, "added_cations_1e14_per_cm2": {"Al": 1.81, "Ca": 1.81}, "method": "Learned potentials made this structure. NEP89 quenched the two films, and PET-MAD relaxed them, and then, with every mass set to 25 u, melted the middle of the stack at 5000 K, held it at 3200 K for 4.5 ps, cooled it to 1400 K in 9 ps and then to 100 K, and relaxed it. r²SCAN at 500 eV (PAW, Γ point, dipole correction) then relaxed it for up to 12 steps, towards 0.12 eV/Å. Atoms tagged 0 stayed where the potentials put them, and those tagged 2 moved as one body. The undoped stacks' and crystalline oxides' values were calculated beforehand in the DFT code, with the same PAW files. A threshold shift is the vacuum step of a blank, which is the same stack with a layer of HfO₂, less this stack's. The blank's layer has as many cations as this one. What HSE06 adds to the blank is taken from a blank with eight. No cell was tested for whether bonds still join the silica to the hafnia.", "check_against_measurements": "At this dose the method failed its check. With La, Al and Y, mean shifts from the blank were 0.165 V off, where predicting no shift gives 0.166, though the three came out in the measured order. From the stack with no layer, which wasn't the check's zero, they were 0.05 V off. The measured values were interpolated or scaled from other doses, and the other elements and quantities are unchecked at this one. Measured with Al alone, in other stacks: +40 mV for each 10¹⁴/cm² (Suarez-Segovia et al., IEEE Electron Device Letters), and +0.12 V for 0.56 nm of its oxide (Zheng et al., IEEE Transactions on Electron Devices, 2022). No measured shift was compared for Ca.", "limits": "There is no silicon channel, gate metal or fixed charge, and the layer was put at the interface by hand. The potentials have no explicit long-range electrostatics. PET-MAD's energies favour large dipoles more than r²SCAN's do, so it probably exaggerates differences between layers. The slab's free faces can set its gap. The melt's height is fixed by an assumed volume for each oxide, which the added thickness mostly repeats.", "note": "This is one small glass. Its step scatters from glass to glass by 0.6 to 1.2 V, depending on the layer, so only the mean of many is a prediction. A state's shares are as the DFT code divides it among the atoms, and another division would give other shares.", "zero_of_the_shifts": "The blank only adds HfO₂ to HfO₂, which should shift nothing, yet its vacuum step lies 0.21 ± 0.05 V from that of the stack with no layer, for an unknown cause. So the zero of these shifts is unsure by about that much, and those from the blank were mostly more negative than the measured ones.", "threshold_shift_of_all_cells_V": {"mean": -0.305, "standard_error": 0.076, "cells": 128, "mean_from_the_stack_with_no_layer": -0.091}, "r2SCAN": {"vacuum_step_hafnia_less_silica_eV": -2.259, "slab_gap_eV": 3.664, "highest_filled_state_shares": {"Si": 0.04, "O": 0.94, "Hf": 0.0, "Ca": 0.02, "Al": 0.0}, "lowest_empty_state_shares": {"Si": 0.0, "O": 0.39, "Hf": 0.6, "Ca": 0.0, "Al": 0.0}, "threshold_shift_V": 0.516, "largest_force_left_eV_per_angstrom": 0.095, "dopants": {"Al": {"effective_coordination_number": 4.06, "oxygen_bond_angstrom": 1.782, "share_of_its_oxygens_on_Si": 0.57, "share_of_its_oxygens_on_Hf": 0.43}, "Ca": {"effective_coordination_number": 5.31, "oxygen_bond_angstrom": 2.398, "share_of_its_oxygens_on_Si": 0.64, "share_of_its_oxygens_on_Hf": 0.45}}, "Si_O_Si_bridges": 43, "oxygens_on_one_Si": 10, "O_O_bonds": 0}, "structure_from_the_learned_potentials": {"cell_angstrom": [10.5, 10.5, 28.0], "elements": "Si O O O O O O Si O Si O O Si O Si Si O O O O O O O Si O Si Si Si O Si O O Si O Si O O O Si Si O O O O O O Si Si O O O O O O Si Si O O O O O Si Si O O O O Si O Si O Si O Hf Hf O Hf Hf Hf O O Hf Hf O O Hf Hf O Hf O O O O O O O Hf O Hf Hf O O O Hf O O O O O O Hf O O Hf O O O Hf O O O Hf O O O Hf O Hf O O O O O O O Hf Hf O Hf Hf O O O O Ca Al Al Ca O O O O O", "tags": "000101010101000101100110101010011100000101101001111000110010110010111110122221212221221211212122211112212211221111111222222112211121212112212111111111111", "positions_angstrom": [[4.192, 7.309, 6.427], [10.113, 2.678, 7.103], [5.676, 0.878, 5.305], [4.032, 4.59, 12.389], [7.445, 2.252, 6.81], [4.077, 7.038, 12.511], [2.158, 2.069, 6.581], [8.072, 7.635, 13.156], [2.629, 6.923, 6.199], [1.335, 1.974, 14.094], [1.363, 6.406, 8.527], [2.248, 5.76, 10.899], [7.486, 5.762, 8.761], [6.693, 7.176, 8.648], [5.198, 10.013, 6.124], [8.139, 0.371, 9.925], [8.448, 8.192, 6.56], [7.706, 5.255, 10.248], [9.536, 7.974, 13.768], [10.499, 6.681, 6.16], [5.989, 3.708, 5.437], [3.272, 2.674, 10.811], [1.412, 8.227, 10.322], [3.377, 1.341, 7.377], [0.402, 9.927, 12.133], [1.363, 6.176, 6.9], [10.452, 0.914, 11.755], [5.959, 2.256, 6.187], [5.552, 9.548, 12.794], [1.162, 3.162, 7.263], [6.44, 9.789, 7.145], [9.406, 3.925, 11.84], [1.122, 6.63, 10.104], [8.958, 0.68, 11.278], [8.837, 1.728, 7.407], [5.156, 6.067, 6.067], [8.263, 9.516, 8.963], [6.666, 4.734, 7.807], [5.213, 7.354, 9.265], [0.46, 7.237, 14.033], [4.788, 8.552, 5.521], [5.823, 9.227, 16.826], [4.714, 6.047, 10.11], [4.737, 2.256, 7.287], [6.663, 0.204, 10.581], [1.644, 3.34, 8.818], [6.424, 5.077, 6.213], [6.303, 9.329, 11.379], [0.048, 1.823, 13.109], [2.57, 2.744, 13.365], [0.814, 3.022, 15.233], [8.926, 6.031, 8.078], [8.643, 1.626, 9.015], [3.774, 10.405, 6.793], [3.794, 2.988, 12.279], [8.945, 5.324, 11.314], [4.245, 7.67, 8.024], [7.83, 5.786, 5.712], [5.314, 8.549, 10.35], [1.404, 4.589, 6.576], [1.403, 7.604, 12.78], [1.566, 8.883, 11.8], [8.938, 6.659, 6.567], [8.978, 0.225, 6.795], [1.713, 0.543, 14.67], [2.813, 1.052, 8.874], [10.147, 6.239, 10.656], [2.129, 2.16, 9.822], [0.894, 1.537, 10.618], [3.77, 5.908, 11.442], [8.275, 6.077, 12.665], [8.029, 9.513, 7.353], [4.344, 8.604, 14.841], [9.577, 1.538, 22.269], [4.33, 9.371, 21.168], [0.831, 7.932, 22.692], [6.078, 1.536, 22.269], [0.649, 3.115, 17.296], [9.577, 6.787, 22.268], [1.245, 1.192, 17.51], [2.579, 8.255, 20.875], [7.827, 9.374, 21.171], [2.579, 6.784, 22.265], [4.339, 4.369, 19.05], [0.825, 5.492, 22.634], [0.828, 4.121, 21.166], [9.67, 5.835, 18.594], [7.823, 5.494, 22.641], [2.587, 0.157, 18.652], [0.769, 9.715, 19.106], [7.829, 2.686, 22.695], [9.608, 4.561, 16.961], [6.079, 3.007, 20.879], [2.582, 9.375, 17.092], [7.83, 7.936, 22.695], [4.328, 7.933, 22.694], [7.827, 4.124, 21.169], [4.534, 6.904, 18.445], [6.096, 2.222, 14.424], [5.954, 0.074, 18.351], [6.454, 0.442, 14.915], [2.578, 3.004, 20.874], [4.326, 2.683, 22.693], [4.052, 8.096, 16.81], [7.824, 0.245, 22.643], [9.566, 0.285, 20.684], [4.315, 9.519, 19.042], [1.094, 8.03, 15.288], [0.831, 2.683, 22.693], [2.574, 0.28, 20.683], [2.637, 5.637, 18.38], [0.924, 6.706, 18.38], [0.57, 5.667, 14.283], [4.602, 3.161, 17.408], [2.59, 3.904, 17.153], [2.939, 9.598, 12.16], [4.594, 2.998, 15.427], [0.829, 9.371, 21.167], [9.577, 8.259, 20.88], [6.074, 0.284, 20.683], [0.825, 0.242, 22.636], [4.328, 4.122, 21.166], [2.575, 5.53, 20.682], [7.779, 9.942, 18.966], [6.148, 4.603, 17.12], [6.079, 6.784, 22.268], [6.072, 5.533, 20.682], [6.278, 5.888, 18.663], [6.452, 1.939, 17.596], [7.967, 6.871, 18.378], [4.329, 0.242, 22.639], [7.702, 3.198, 15.154], [6.079, 8.258, 20.88], [9.34, 2.105, 17.868], [9.566, 5.534, 20.682], [7.855, 3.381, 17.183], [9.585, 0.193, 18.475], [9.578, 3.009, 20.88], [2.578, 1.535, 22.266], [0.953, 9.8, 15.974], [4.328, 5.491, 22.638], [3.106, 6.36, 16.489], [7.862, 4.352, 19.056], [0.807, 4.216, 19.02], [9.484, 4.118, 13.99], [4.06, 8.656, 13.067], [6.068, 9.255, 14.871], [2.65, 4.855, 14.808], [7.647, 8.481, 11.808], [9.656, 9.925, 16.687], [5.152, 2.265, 12.686], [4.099, 1.413, 18.229], [7.053, 7.908, 14.365]]}, "structure_after_r2SCAN": {"cell_angstrom": [10.5, 10.5, 28.0], "elements": "Si O O O O O O Si O Si O O Si O Si Si O O O O O O O Si O Si Si Si O Si O O Si O Si O O O Si Si O O O O O O Si Si O O O O O O Si Si O O O O O Si Si O O O O Si O Si O Si O Hf Hf O Hf Hf Hf O O Hf Hf O O Hf Hf O Hf O O O O O O O Hf O Hf Hf O O O Hf O O O O O O Hf O O Hf O O O Hf O O O Hf O O O Hf O Hf O O O O O O O Hf Hf O Hf Hf O O O O Ca Al Al Ca O O O O O", "tags": "000101010101000101100110101010011100000101101001111000110010110010111110122221212221221211212122211112212211221111111222222112211121212112212111111111111", "positions_angstrom": [[4.192, 7.309, 6.427], [10.113, 2.678, 7.103], [5.676, 0.878, 5.305], [4.014, 4.602, 12.399], [7.445, 2.252, 6.81], [4.129, 7.036, 12.524], [2.158, 2.069, 6.581], [8.111, 7.6, 13.139], [2.629, 6.923, 6.199], [1.424, 1.957, 14.102], [1.363, 6.406, 8.527], [2.251, 5.802, 10.916], [7.486, 5.762, 8.761], [6.693, 7.176, 8.648], [5.198, 10.013, 6.124], [8.167, 0.37, 9.93], [8.448, 8.192, 6.56], [7.719, 5.24, 10.244], [9.598, 7.915, 13.7], [10.499, 6.681, 6.16], [5.989, 3.708, 5.437], [3.327, 2.69, 10.789], [1.398, 8.244, 10.339], [3.377, 1.341, 7.377], [0.463, 9.954, 12.173], [1.363, 6.176, 6.9], [10.497, 0.929, 11.772], [5.959, 2.256, 6.187], [5.609, 9.527, 12.806], [1.162, 3.162, 7.263], [6.44, 9.789, 7.145], [9.463, 3.924, 11.814], [1.12, 6.648, 10.101], [9.012, 0.673, 11.275], [8.837, 1.728, 7.407], [5.156, 6.067, 6.067], [8.263, 9.516, 8.963], [6.666, 4.734, 7.807], [5.213, 7.354, 9.265], [0.531, 7.239, 14.03], [4.788, 8.552, 5.521], [5.943, 9.293, 16.785], [4.714, 6.048, 10.111], [4.737, 2.256, 7.287], [6.703, 0.2, 10.612], [1.644, 3.34, 8.818], [6.424, 5.077, 6.213], [6.343, 9.308, 11.374], [0.114, 1.838, 13.136], [2.668, 2.687, 13.359], [0.948, 3.017, 15.246], [8.926, 6.031, 8.078], [8.643, 1.626, 9.015], [3.774, 10.405, 6.793], [3.859, 2.993, 12.256], [8.962, 5.316, 11.301], [4.245, 7.67, 8.024], [7.83, 5.786, 5.712], [5.331, 8.548, 10.354], [1.404, 4.589, 6.576], [1.517, 7.662, 12.83], [1.616, 8.91, 11.802], [8.938, 6.659, 6.567], [8.978, 0.225, 6.795], [1.793, 0.522, 14.681], [2.813, 1.052, 8.874], [10.149, 6.265, 10.67], [2.159, 2.174, 9.82], [0.944, 1.556, 10.649], [3.777, 5.924, 11.447], [8.274, 6.035, 12.661], [8.029, 9.513, 7.353], [4.401, 8.635, 14.832], [9.735, 1.578, 22.289], [4.487, 9.411, 21.188], [0.988, 7.972, 22.712], [6.236, 1.576, 22.289], [0.795, 3.135, 17.311], [9.735, 6.827, 22.288], [1.392, 1.217, 17.55], [2.737, 8.295, 20.895], [7.985, 9.414, 21.191], [2.736, 6.824, 22.285], [4.503, 4.383, 19.066], [0.982, 5.532, 22.654], [0.986, 4.161, 21.186], [9.816, 5.832, 18.605], [7.981, 5.534, 22.661], [2.744, 0.166, 18.667], [0.918, 9.743, 19.127], [7.987, 2.726, 22.715], [9.754, 4.57, 16.965], [6.236, 3.047, 20.9], [2.715, 9.368, 17.119], [7.987, 7.976, 22.716], [4.485, 7.973, 22.714], [7.984, 4.164, 21.189], [4.694, 6.913, 18.437], [6.199, 2.272, 14.39], [6.103, 0.09, 18.333], [6.514, 0.484, 14.849], [2.736, 3.044, 20.894], [4.484, 2.723, 22.714], [4.204, 8.124, 16.812], [7.981, 0.285, 22.664], [9.724, 0.325, 20.704], [4.475, 9.538, 19.057], [1.081, 8.03, 15.33], [0.988, 2.723, 22.713], [2.731, 0.32, 20.703], [2.798, 5.667, 18.38], [1.072, 6.706, 18.41], [0.686, 5.668, 14.263], [4.749, 3.175, 17.417], [2.741, 3.935, 17.173], [3.012, 9.615, 12.106], [4.724, 3.026, 15.435], [0.986, 9.411, 21.187], [9.734, 8.299, 20.9], [6.231, 0.324, 20.704], [0.982, 0.282, 22.656], [4.486, 4.162, 21.186], [2.732, 5.57, 20.702], [7.927, 9.976, 18.988], [6.3, 4.614, 17.128], [6.236, 6.824, 22.288], [6.23, 5.573, 20.702], [6.434, 5.89, 18.674], [6.603, 1.953, 17.596], [8.115, 6.879, 18.398], [4.486, 0.282, 22.659], [7.831, 3.201, 15.153], [6.237, 8.298, 20.9], [9.487, 2.139, 17.892], [9.723, 5.574, 20.703], [8.001, 3.393, 17.171], [9.733, 0.235, 18.502], [9.735, 3.049, 20.9], [2.736, 1.575, 22.286], [1.073, 9.797, 16.017], [4.485, 5.531, 22.658], [3.233, 6.4, 16.486], [8.01, 4.368, 19.071], [0.946, 4.222, 19.043], [9.607, 4.102, 13.954], [4.089, 8.661, 13.056], [6.125, 9.295, 14.773], [2.773, 4.876, 14.794], [7.682, 8.449, 11.792], [9.783, 9.982, 16.721], [5.254, 2.331, 12.652], [4.253, 1.417, 18.214], [7.124, 7.918, 14.366]]}, "run_times": ["melt and quench of 2 cells with the learned potential PET-MAD, 64 runs (153 atoms): 3,004 to 7,152 s each on 4 vCPUs (AMD EPYC).", "r²SCAN relaxation, 128 runs (153 atoms): 80 to 699 s each on 16 vCPUs (AMD EPYC, Intel Xeon).", "HSE06 single point, 4 runs (153 atoms): 375 to 753 s each on 16 vCPUs (AMD EPYC, Intel Xeon)."]}